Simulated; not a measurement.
{"formula": "Ca2Zn6In", "space_group": "P-3m1", "property": "plasma frequency and Fermi velocity", "method": {"name": "r²SCAN", "program": "The DFT code and BoltzTraP2 26.3.1", "known_error": "In our tests on 28 metals, its plasma frequencies missed the measured ones by 13% in the median and were mostly too high, most of all in the magnets Fe and FeSn, at 1.7 and 2.6 times the measured."}, "notes": ["BoltzTraP2 interpolated the bands from 1032 irreducible k-points. The sums over the Fermi surface are at 300 K, without spin–orbit coupling. The plasma frequency is Drude's, unscreened. All electrons are taken to have one mean free path λ, which isn't calculated. Correlations that make electrons heavier are left out."], "structure": {"cell": {"a": 5.784, "c": 6.016}, "sites": [["Ca", "2d", "1/3", "2/3", 0.1479], ["Zn", "6i", 0.1833, 0.8167, 0.6473], ["In", "1a", 0, 0, 0]], "relaxed_in": "r²SCAN", "starting_structure": "a calculated one from the Alexandria database"}, "values": {"plasma_frequency_eV": 5.16, "rms_fermi_velocity_1e5_m_per_s": 7.76, "resistivity_times_mean_free_path_1e-16_ohm_m2": 15.7, "lowest_plasma_frequency_eV": 5.07, "highest_plasma_frequency_eV": 5.33, "resistivity_times_mean_free_path_along_best_axis_1e-16_ohm_m2": 14.2, "resistivity_times_mean_free_path_along_worst_axis_1e-16_ohm_m2": 16.6}, "ground_state": {"method": "r²SCAN", "program": "dft", "energy_above_hull_meV_per_atom": 56, "magnetic_order": "none"}, "notes_on_the_results": {"notes": ["The plasma frequency is 5.07 eV in the ab plane and 5.33 along c, with a root mean square of 5.16. On their own k-mesh, these sums have 0.33 states per eV and atom at the Fermi level.", "The resistivity times λ is 16.6 × 10⁻¹⁶ Ω m² in the ab plane and 14.2 along c, with a harmonic mean of 15.7."]}, "run_times": {"this_property": ["r²SCAN single point with band energies (9 atoms, 336 k-points, bands at 62 k-points): 13 s on 4 vCPUs (AMD EPYC).", "r²SCAN single point with band energies, 6 runs (9 atoms, 336 k-points): from 9 s (bands at 352 k-points) to 22 s (bands at 1,032 k-points) on 16 vCPUs (AMD EPYC), summing to 91 s.", "BoltzTraP2, band interpolation and Boltzmann transport, 4 runs (9 atoms, 7 bands): from 12 s (62 irreducible k-points) to 19 s (352 irreducible k-points) on 4 vCPUs, summing to 62 s.", "Together these used 29 vCPU-minutes."]}}